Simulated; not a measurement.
{"formula": "CuZnP4O12", "space_group": "C2/c", "property": "band gap", "method": {"name": "HSE06, without phonons or spin–orbit coupling", "program": "dft", "known_error": "In our tests on nine magnetic oxides of copper, HSE06's gap was always wider than the measured one, by 1.4 eV on average."}, "notes": ["Excitations within a partly filled d shell can absorb light far below this gap.", "Coordinates of k are in the reciprocal axes of the conventional cell.", "The remaining notes are on the crystal's structure and ground state.", "r²SCAN can choose the wrong magnetic order, or give one to a crystal that really has none."], "values": {"band_gap_eV": 4.37, "gap_type": "direct", "valence_top_at": "zone-boundary point k = (0.5, 0.5, −0.5)", "conduction_bottom_at": "zone-boundary point k = (0.5, 0.5, −0.5)", "least_direct_gap_eV": 4.37, "sizes_of_the_largest_moments_within_atomic_spheres_μB": {"Cu": 0.82}}, "structure": {"cell": {"a": 12.212, "b": 8.182, "c": 9.649, "beta": 118.97}, "sites": [["Cu", "4c", 0.25, 0.25, 0], ["Zn", "4e", 0, 0.5563, 0.25], ["P", "8f", 0.0092, 0.2371, 0.474], ["P", "8f", 0.1954, 0.0009, 0.6945], ["O", "8f", 0.0402, 0.3827, 0.4108], ["O", "8f", 0.0377, 0.2546, 0.9091], ["O", "8f", 0.0884, 0.126, 0.1709], ["O", "8f", 0.1307, 0.1222, 0.5478], ["O", "8f", 0.2056, 0.4129, 0.8285], ["O", "8f", 0.2389, 0.0818, 0.8488]], "relaxed_in": "r²SCAN", "starting_structure": "a calculated one from the Materials Project"}, "ground_state": {"method": "r²SCAN", "program": "dft", "energy_above_hull_meV_per_atom": 8, "band_gap_eV": 1.32, "magnetic_order": "antiferromagnetic"}, "run_times": {"this_property": ["HSE06 single point with band energies (36 atoms, 18 k-points, bands at 7 k-points, spin-polarised): 1.9 min on 16 vCPUs (AMD EPYC)."]}}